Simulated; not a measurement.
{"formula": "La5P4S", "space_group": "I4/mmm", "property": "Bader charges", "method": {"name": "r²SCAN+rVV10, with Bader's analysis of the density", "program": "our DFT code", "known_error": "In our tests on over 100 crystals, our DFT code's and VASP's mean charges of an element differed by 0.01 e in the median, and by about 0.3 e at most, in perchlorates, where our DFT code's match a calculation with all the electrons."}, "notes": ["A Bader charge is not an oxidation state: in a salt it's usually smaller, and in an alloy it also counts how the atoms share the space.", "Our own script averages the atoms' charges, and gives any maximum of the density on a bond between two like atoms of a non-metal or metalloid to those atoms.", "Electrons between the atoms, as in an electride, count as an atom's unless the density has a maximum there."], "structure": {"cell": {"a": 4.252, "c": 30.06}, "sites": [["La", "2a", 0, 0, 0], ["La", "4e", 0, 0, 0.2003], ["La", "4e", 0, 0, 0.3987], ["P", "4e", 0, 0, 0.0977], ["P", "4e", 0, 0, 0.3006], ["S", "2b", 0, 0, 0.5]], "relaxed_in": "r²SCAN+rVV10", "starting_structure": "a calculated one from the Alexandria database"}, "values": {"mean_charges_e": {"La": 1.69, "P": -1.75, "S": -1.46}, "mean_basin_volumes_Å3": {"La": 22.4, "P": 32.5, "S": 29.7}}, "ground_state": {"method": "r²SCAN+rVV10", "program": "our DFT code", "energy_above_hull_meV_per_atom": 14, "magnetic_order": "none"}, "notes_on_the_results": {"notes": ["The remaining notes are on the crystal's structure and ground state.", "Another structure of this formula, one from Alexandria in space group Immm, lies 10 meV per atom below the crystal."]}, "run_times": {"this_property": ["Our DFT code, r²SCAN+rVV10 single point with Bader charges (10 atoms, 324 k-points): 22 s on 4 vCPUs (AMD EPYC)."]}}